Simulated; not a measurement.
{"formula": "ZrNi", "space_group": "Cmcm", "property": "relaxed structure and ground state", "method": {"name": "r²SCAN0", "program": "dft", "in_general": "The crystal is relaxed with density functional theory in a plane-wave PAW code, using r²SCAN0, a hybrid of r²SCAN with a quarter of exact exchange, with spin. DFT starts from a learned potential's guess (PET-MAD or PET-OMat) where that lies near the starting structure, and from the starting structure too where the guess goes far. A few collinear magnetic orders are tried wherever a moment survives, and the relaxation keeps the starting symmetry unless such an order lowers it. All this is at 0 K, for perfectly ordered crystals, without zero-point energy, spin–orbit coupling, a Hubbard U or long-range dispersion forces. Here r²SCAN relaxes each crystal first and searches its magnetic orders. r²SCAN0 then relaxes it again on a coarser k-mesh, and its energy is corrected to the usual mesh by the change that r²SCAN shows between the two. In HSE06, where we tested it, that leaves an error of about 2 meV per atom in an insulator, and up to 20 in a metal. Where both functionals give a crystal no moments and a gap of over 0.15 eV, and r²SCAN shows that the coarser mesh displaces its structure, that is corrected in the same way.", "caveats": ["Elemental Ni's magnetic order and energy are in doubt, since its d orbitals have several states. In our tests in HSE06, a ferromagnet of lower symmetry lay 0.05 eV per atom below the cubic one that was compared."]}, "notes": ["r²SCAN0 began from r²SCAN's result, and ran on a coarser k-mesh. Its energy is corrected to the usual mesh by the change that r²SCAN shows between the two, which in a metal leaves it uncertain by 5 to 20 meV per atom.", "Elemental Ni's magnetic order and energy are in doubt, since its d orbitals have several states. In our tests in HSE06, a ferromagnet of lower symmetry lay 0.05 eV per atom below the cubic one that was compared."], "structure": {"cell": {"a": 3.197, "b": 10.074, "c": 4.053}, "sites": [["Zr", "4c", 0, 0.1364, 0.25], ["Ni", "4c", 0, 0.417, 0.25]], "relaxed_in": "r²SCAN0", "starting_structure": "a measured one from the Crystallography Open Database", "before_relaxation": {"space_group": "Cmcm", "cell": {"a": 3.268, "b": 9.937, "c": 4.101}, "sites": [["Zr", "4c", 0, 0.1391, 0.25], ["Ni", "4c", 0, 0.4183, 0.25]]}}, "values": {"volume_Å3_per_atom": 16.32, "density_g_per_cm3": 7.63, "formation_energy_eV_per_atom": -0.356, "band_gap_eV": 0.0, "magnetic_order": "none"}, "measured": ["Measured at an unlisted temperature: a = 3.268 Å, b = 9.937 Å and c = 4.101 Å (Kirkpatrick et al., Acta Crystallographica 15, 252, 1962; COD 2310219). The relaxed volume is 2.0% smaller. In the measured cell, the relaxed fractional coordinates put every atom within 0.03 Å of its measured place."], "notes_on_the_results": {"notes": ["Relaxed ZrNi: space group Cmcm, 4 atoms in the primitive cell, 16.32 Å³ per atom, 7.63 g/cm³", "Neighbours: Zr has 7 Ni (4 at 2.64, 2 at 2.73 and 1 at 2.83 Å) and 8 Zr (2 at 3.20, 2 at 3.41 and 4 at 3.45 Å). Ni has 2 Ni at 2.63 Å and 7 Zr (4 at 2.64, 2 at 2.73 and 1 at 2.83 Å).", "Formation energy: −0.356 eV per atom, from ω-Zr (space group P6/mmm; r²SCAN0 puts this form 18 meV per atom lower than hcp Zr) and fcc Ni (space group Fm-3m, antiferromagnetic in the lowest state that our search found in r²SCAN0, unlike the real metal).", "Magnetism: no moments. No lower state with moments came from a search in r²SCAN, or from a start with high spins in r²SCAN0.", "r²SCAN had relaxed the crystal to 16.54 Å³ per atom.", "Band gap (r²SCAN0): none, so it is a metal."]}, "run_times": {"this_calculation": ["r²SCAN single point, 12 runs: from 4 s (4 atoms, 144 k-points, spin-polarised) to 25 s (4 atoms, 480 k-points, spin-polarised, light settings) on 4 vCPUs, summing to 2.6 min.", "r²SCAN relaxation, 2 runs (4 atoms, 6 steps): 12 s (576 k-points) and 56 s (3,300 k-points) on 4 vCPUs (Intel Xeon).", "r²SCAN0 single point, 3 runs (4 atoms, 384 k-points): from 61 s to 5.0 min (spin-polarised) on 16 vCPUs, summing to 8.7 min.", "r²SCAN0 relaxation (4 atoms, 384 k-points, 6 steps): 6.6 min on 16 vCPUs (Intel Xeon).", "Together these used 4.3 vCPU-hours."]}}